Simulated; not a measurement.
{"formula": "ScTi2Zn2", "space_group": "C2/m", "property": "electric field gradients and quadrupole couplings", "method": {"name": "r²SCAN", "program": "dft", "known_error": "In our tests on 74 crystals, none a known magnet or with a U, 83 quadrupole couplings lay typically 10% from the measured ones, but small ones can be far off, and in four salts with nearly degenerate d orbitals Fe's Mössbauer splittings were mostly 1.6 to 3 times too large."}, "notes": ["The gradients are for atoms at rest. Vzz is the tensor's principal value of largest size. A coupling is the size of eQVzz/h, for the isotope's tabulated quadrupole moment Q (Stone, IAEA, INDC(NDS)-0833, 2021). A site's number counts its element's sites in the structure's order.", "The gradients are those of the magnetic state, whose order, uneven filling of the orbitals or slight distortion can give a site a gradient or an asymmetry that the structure's symmetry forbids. Where it makes a site's atoms differ, the largest is given. An NQR line leaves out the hyperfine field of that order, which would split it.", "The remaining notes are on the crystal's structure and ground state.", "A non-collinear magnetic order, of which none was calculated, may be lower.", "r²SCAN can give a metal moments that are too large, or that the real one lacks, and can choose the wrong order."], "caution": "The crystal's structure or ground state is in some doubt; see the notes after the results.", "values": {"sites": {"Sc": {"Vzz_1e21_V_per_m2": -2.17, "asymmetry": 0.32, "Vzz_axis": "along a", "isotope": "45Sc", "quadrupole_coupling_size_MHz": 11.6, "highest_NQR_line_MHz": 2.45}, "Ti1": {"Vzz_1e21_V_per_m2": -0.75, "asymmetry": 0.5, "isotope": "49Ti", "quadrupole_coupling_size_MHz": 4.47, "highest_NQR_line_MHz": 0.934}, "Ti2": {"Vzz_1e21_V_per_m2": -3.44, "asymmetry": 0.34, "isotope": "49Ti", "quadrupole_coupling_size_MHz": 20.5, "highest_NQR_line_MHz": 4.35}, "Zn1": {"Vzz_1e21_V_per_m2": -1.93, "asymmetry": 0.48, "isotope": "67Zn", "quadrupole_coupling_size_MHz": 5.7, "highest_NQR_line_MHz": 1.64}, "Zn2": {"Vzz_1e21_V_per_m2": -2.07, "asymmetry": 0.06, "isotope": "67Zn", "quadrupole_coupling_size_MHz": 6.12, "highest_NQR_line_MHz": 1.83}}}, "structure": {"cell": {"a": 24.01, "b": 3.075, "c": 4.582, "beta": 91.42}, "sites": [["Sc", "4i", 0.1534, 0, 0.2374], ["Ti", "4i", 0.0416, 0, 0.7201], ["Ti", "4i", 0.2337, 0, 0.7478], ["Zn", "4i", 0.3662, 0, 0.2642], ["Zn", "4i", 0.4469, 0, 0.7791]], "relaxed_in": "r²SCAN", "starting_structure": "a calculated one from the Alexandria database"}, "ground_state": {"method": "r²SCAN", "program": "dft", "energy_above_hull_meV_per_atom": 58, "magnetic_order": "antiferromagnetic"}, "notes_on_the_results": {"notes": ["At Ti1, Ti2, Zn1 and Zn2, a coarser mesh of k-points may change the gradient by up to a quarter, or by 0.04 × 10²¹ V/m² where it is small.", "The remaining notes are on the crystal's structure and ground state.", "The crystal's relaxation began in space group Cmcm with 10 atoms in the primitive cell, and didn't keep that symmetry.", "Against the structure on which the magnetic orders were first compared, the lowest one's relaxation strains the crystal by up to 2.1% and shifts atoms by up to 0.17 Å."]}, "run_times": {"this_property": ["r²SCAN single point with electric field gradients, 2 runs (20 atoms, spin-polarised): 75 s (320 k-points) and 1.8 min (576 k-points) on 16 vCPUs (AMD EPYC)."]}}